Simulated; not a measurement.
{"formula": "Ti3AlC2", "space_group": "P6_3/mmc", "property": "the optical frequencies, with the atoms that move in each", "method": {"name": "lattice dynamics at Γ, starting from the crystal as relaxed in r²SCAN0", "program": "our DFT code", "run_in": "r²SCAN0", "as_run": ["Our DFT code calculated the vibrations at Γ from displacements in r²SCAN0, for the relaxed crystal. No second code here has checked a metal's vibrations in a hybrid."], "in_general": "The harmonic frequencies at the zone centre of the primitive cell are calculated in the ground state's own method and magnetic order, for a metal or an insulator. They leave out the longitudinal shift, anharmonicity and the rest of the zone, so they can't show that a crystal is stable. Against 15 or more crystals' measurements, r²SCAN's and HSE06's highest frequency was typically 2 or 3% off, more if soft. Our DFT code gives the force constants, or VASP the forces on displaced atoms, from which our own scripts take them. The scripts impose the crystal's symmetry and the acoustic sum rule, and find the modes."}, "caution": "Some of these results are doubtful; see the notes after them.", "values": {"lowest_optical_vibration_at_Γ_in_cm⁻¹": 81, "highest_vibration_at_Γ_without_the_longitudinal_shift_in_cm⁻¹": 686}, "structure": {"cell": {"a": 3.051, "c": 18.505}, "sites": [["Ti", "2a", 0, 0, 0], ["Ti", "4f", "1/3", "2/3", 0.1273], ["Al", "2b", 0, 0, 0.25], ["C", "4f", "1/3", "2/3", 0.5696]], "relaxed_in": "r²SCAN0", "starting_structure": "a calculated one from the Materials Project"}, "notes_on_the_results": {"notes": ["Our DFT code calculated the vibrations at Γ from displacements in r²SCAN0, for the relaxed crystal. No second code here has checked a metal's vibrations in a hybrid.", "Optical vibrations at Γ in cm⁻¹, each with the element that has the largest share of its kinetic energy: 81 (×2, 86% Ti), 118 (87% Ti), 130 (×2, 57% Al), 136 (×2, 96% Ti), 178 (×2, 84% Al), 208 (49% Al), 209 (×2, 53% Ti), 236 (96% Ti), 290 (×2, 100% Ti), 292 (×2, 98% Ti), 293 (74% Al), 352 (51% Al), 403 (96% Ti), 430 (82% Ti), 561 (81% C), 579 (83% C), 610 (×2, 96% C), 625 (×2, 93% C), 645 (×2, 85% C), 651 (×2, 86% C), 684 (96% C), 686 (94% C).", "Each element's frequency in cm⁻¹, if one of its atoms moved in every primitive cell, all in step, with the other atoms held, as a root mean square over sites and directions: Ti 280, Al 218 and C 601. That leaves out the forces between an atom and its own copies, the nearest 3.1 Å away, so an atom that moved alone could be far faster. The root mean square of all the frequencies at Γ, with the three acoustic ones as zero, is 409 cm⁻¹.", "The forces are far from proportional to the displacements, so these frequencies are rough."], "on_the_method": {"caveats": ["The forces are far from proportional to the displacements, so these frequencies are rough."]}}, "run_times": {"this_calculation": ["Our DFT code, r²SCAN0 finite-difference Γ-point phonons with their ground state (12 atoms, 768 k-points): 5.2 h on 32 vCPUs (AMD EPYC).", "Our DFT code, r²SCAN single point with band energies (12 atoms, 507 k-points, bands at 153 k-points): 5 s on 16 vCPUs (AMD EPYC).", "Together these used 167 vCPU-hours."]}}